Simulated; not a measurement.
{"formula": "Fe2AsP3", "space_group": "Pm", "property": "quasiparticle band gap", "method": {"name": "G₀W₀ from r²SCAN with the DFT code's correction for the incomplete basis, without phonons or spin–orbit coupling, but for the values that name the coupling", "program": "The DFT code, with the basis correction from", "known_error": "In our tests on 9 compounds of Fe, Co or Ni, G₀W₀ from r²SCAN with the basis correction and the self-energy's diagonal alone missed 9 measured band gaps by 0.3 eV on average (by 35% in the median) and by 0.4 at worst, and was too wide in 8 and too narrow in 1. Spin–orbit coupling was included in 7 of those tests."}, "notes": ["If the gap lies between d levels of Fe, it is among the least sure in GW, and can change by over 0.5 eV with the functional that GW starts from.", "For the gap with spin–orbit coupling, each band edge is moved as the coupling moves it in r²SCAN.", "Coordinates of k are in the reciprocal axes of the conventional cell.", "The remaining notes are on the crystal's structure and ground state.", "r²SCAN puts the magnetic metals Cr, Fe and Co too low in energy beside many of their compounds, so one that has been made can seem unstable, most of all where that element is among its competing phases."], "values": {"band_gap_eV": 0.61, "gap_type": "indirect", "valence_top_at": "near k = (0, 0.21, 0.48)", "conduction_bottom_at": "near k = (0, 0.26, 0)", "least_direct_gap_eV": 0.87, "least_direct_gap_at": "near k = (0.01, 0.27, −0.26)", "numerical_error_eV": 0.29, "quasiparticle_weight_at_valence_top": 0.71, "quasiparticle_weight_at_conduction_bottom": 0.69, "gap_between_the_same_states_in_r²SCAN_eV": 0.53, "gap_between_the_same_states_with_bare_exchange_eV": 8.0, "band_gap_with_spin_orbit_eV": 0.59, "least_direct_gap_with_spin_orbit_eV": 0.85}, "structure": {"cell": {"a": 5.01, "b": 2.759, "c": 5.72, "beta": 90.67}, "sites": [["Fe", "1a", 0, 0, 0], ["Fe", "1b", 0.4839, 0.5, 0.5139], ["As", "1a", 0.8254, 0, 0.3768], ["P", "1a", 0.1757, 0, 0.6466], ["P", "1b", 0.3236, 0.5, 0.1382], ["P", "1b", 0.6671, 0.5, 0.8777]], "relaxed_in": "r²SCAN", "starting_structure": "a calculated one from the Open Quantum Materials Database"}, "ground_state": {"method": "r²SCAN", "program": "dft", "energy_above_hull_meV_per_atom": 29, "band_gap_eV": 0.52, "magnetic_order": "none"}, "notes_on_the_results": {"notes": ["On 144 k-points, with the screening and the empty bands cut off at 100 eV, G₀W₀'s gap is an unconverged 0.77 eV between the final edge states. Extrapolating the mesh, from 64 and 144 points, changes that by 0.00 eV. The DFT code's own correction for the incomplete basis, taken from two further runs on that finer mesh, one without it and one with it and with the program's own choice of bands and screening cutoff, changes it by −0.16 eV. An edge lies between the mesh's points, where the correction is interpolated. The numerical error is about ±0.29 eV, mostly from the basis. The basis's share of that error isn't measured for this crystal, but is taken as 40% of the correction, and at least 0.25 eV.", "The compact d levels of Fe converge very slowly with the basis in GW, so where they form a band edge, the gap rests on the DFT code's correction for that basis, and may be off by a few tenths of an eV.", "Spin–orbit coupling changes r²SCAN's gap by under 0.02 eV.", "As is usual, this G₀W₀ takes only the self-energy's diagonal, and linearises the quasiparticle equation. The weights Z are from the runs without the basis correction.", "The DFT code gives the quasiparticle levels and their correction for the basis, and our own scripts extrapolate them in k-points and interpolate them onto a denser mesh of k-points."]}, "run_times": {"this_property": ["G₀W₀@r²SCAN quasiparticle energies with their ground state (6 atoms, 64 k-points, 211 bands, 100 eV screening cutoff): 59 s on 4 vCPUs (Intel Xeon).", "G₀W₀@r²SCAN quasiparticle energies with their ground state (6 atoms, 144 k-points, 211 bands, 100 eV screening cutoff): 30 s on 16 vCPUs (Intel Xeon).", "r²SCAN single point with band energies, 2 runs (6 atoms, 270 k-points): 13 s (bands at 5 k-points) and 16 s (bands at 60 k-points) on 4 vCPUs (Intel Xeon).", "G₀W₀@r²SCAN quasiparticle energies without the basis correction, with their ground state (6 atoms, 144 k-points, 211 bands, 100 eV screening cutoff): 79 s on 4 vCPUs (Intel Xeon).", "G₀W₀@r²SCAN quasiparticle energies with the basis correction, with their ground state (6 atoms, 144 k-points, 153 bands, 100 eV screening cutoff): 1.8 min on 4 vCPUs (Intel Xeon).", "r²SCAN+SOC single point with band energies (6 atoms, 192 k-points, with a search for the band edges over many further k-points): 11 s on 16 vCPUs (Intel Xeon).", "Together these used 29 vCPU-minutes."]}}